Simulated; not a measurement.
{"formula": "CaV2O6", "space_group": "C2/m", "property": "point defect", "of": {"defect": "N on O's site", "site": ["O", "4i", 0.246, 0, 0.3964]}, "method": {"name": "r²SCAN supercell at one k-point, searched from several starting structures in PBEsol, corrected for its size, and set against HSE06's band edges", "program": "VASP 6.6.1, with our DFT code for the band edges and the permittivity, and pydefect 0.10.1 for the correction", "known_error": "Twenty-four acceptors' levels were 0.26 eV from measured ones on average, and mostly too deep; formation energies were 0.5 eV off for Schottky and Frenkel pairs, nearly all in halides, and a like calculation of neutral oxygen vacancies was 0.8 eV off."}, "notes": ["N₂ and O₂ are taken as no richer than at 1000 K and 1 bar, and all else is at 0 K.", "The remaining notes are on the crystal's structure and ground state.", "In our tests on thirteen oxides of pentavalent V, the gap in r²SCAN was from 13% narrower than the measured one to 30% wider, and more often wider."], "caution": "The crystal's structure or ground state is in some doubt; see the notes after the results.", "values": {"host_band_gap_eV": 4.51, "stable_charges": [3, 2, 0, -1], "further_charges_may_be_stable": true, "transition_levels": [{"charges": "+3/+2", "above_valence_band_eV": 1.15, "below_conduction_band_eV": 3.36}, {"charges": "+2/0", "above_valence_band_eV": 1.32, "below_conduction_band_eV": 3.19}, {"charges": "0/-1", "above_valence_band_eV": 2.28, "below_conduction_band_eV": 2.22}], "formation_energy_with_fermi_level_at_valence_band_top_eV": {"+3": 0.24, "+2": 1.4, "+1": 2.77, "0": 4.03, "-1": 6.32}, "formation_energy_with_fermi_level_in_mid_gap_eV": 4.03, "growth_for_these_energies": {"favours_the_defect": "most", "chemical_potentials_from_elements_at_0_K_eV": {"N": -1.03, "O": -1.69}, "in_equilibrium_with": ["N₂ gas at 1000 K and 1 bar", "solid Ca₂V₂O₇ from the Materials Project", "solid V₆O₁₃ from the Materials Project"]}, "unpaired_electrons": {"+3": 0, "+2": 1, "0": 1, "-1": 0}, "capture_of_a_carrier": {"charge_before": -1, "captures": "hole", "zero_phonon_line_eV": 2.28, "relaxation_energy_eV": 0.86, "mean_phonon_energy_meV": 65, "huang_rhys_factor": 13.2, "classical_barrier_to_nonradiative_capture_eV": 0.6, "emission_peak_if_radiative_eV": 1.43, "emission_width_at_300_K_eV": 0.6}}, "structure": {"cell": {"a": 10.114, "b": 3.636, "c": 7.131, "beta": 103.5}, "sites": [["Ca", "2a", 0, 0, 0], ["V", "4i", 0.2362, 0, 0.6712], ["O", "4i", 0.0902, 0, 0.7284], ["O", "4i", 0.246, 0, 0.3964], ["O", "4i", 0.3601, 0, 0.874]], "relaxed_in": "r²SCAN", "starting_structure": "a calculated one from the Materials Project"}, "ground_state": {"method": "r²SCAN", "program": "our DFT code", "energy_above_hull_meV_per_atom": 0, "magnetic_order": "none"}, "notes_on_the_results": {"notes": ["Charges from +3 to −1 were calculated, in a supercell of 54 atoms whose images lie 9.5 Å apart. There, at one mean-value k-point, away from Γ, VASP relaxed 17 defect structures with PBEsol, and then, with r²SCAN, the best at each charge that the defect held. A relaxation stops, often at its first step in the second functional, once it is predicted to gain under 4 meV more in the first or 8 meV in the second, and that gain is counted. One that runs out of steps may have up to 50 meV left. The size correction (after Kumagai and Oba) uses a static permittivity of 7.4 to 17.5 by axis. Of three sites it is on the one that is lowest at a charge of −1, by 0.64 and 0.69 eV in PBEsol. Its other charges were started only there, and on another site its levels may differ.", "Aligned by the mean electrostatic potential, HSE06's valence-band top lies 0.72 eV below r²SCAN's, and its conduction-band bottom 0.63 eV above r²SCAN's, whose gap is 3.16 eV with the supercell's settings. Unless it is said below, a deep level stays put while those edges move, so its depth changes by that edge's shift.", "The level (+2/0) takes more than one electron at once, but there the charge +1 lies 0.06 eV higher, so near that a negative U isn't shown.", "At a charge of −1, it has 3 V at 1.86 to 1.97 Å, where O had 3 V at 1.90 to 1.99 Å. At a charge of 0, with one unpaired electron and 50% of the atoms' spin on one N, it has 3 V at 1.92 to 2.04 Å, where O had 3 V at 1.90 to 1.99 Å. At a charge of +2, with one unpaired electron and 52% of the atoms' spin on one N, it has 1 O at 1.35 Å and 2 V at 1.92 to 2.08 Å, where O had 3 V at 1.90 to 1.99 Å, and lies 0.4 Å off the site, and one O atom has moved 1.1 Å towards the defect's site. At a charge of +3, it has 2 O at 1.40 Å and 2 V at 2.00 to 2.03 Å, where O had 3 V at 1.90 to 1.99 Å, and lies 0.7 Å off the site, and 2 O atoms have moved 1.0 to 1.2 Å towards the defect's site.", "At a charge of +1 it or the atoms near it can rearrange, but the best such structure that was found misses being stable by 0.06 eV where it comes nearest: it has 1 O at 1.47 Å and 3 V at 1.90 to 2.08 Å, where O had 3 V at 1.90 to 1.99 Å, and one O atom has moved 1.2 Å off its site.", "At a charge of −1 the defect can capture a hole from the valence-band top, which frees 2.28 eV. The atoms then move, by 1.6 amu^½ Å in mass-weighted distance, and give 0.86 eV to phonons, so the emission peaks at 1.43 eV. Of that relaxation, 0.36 eV is the correction for the cell's size, mostly for the ions' polarisation beyond it. The motion and its forces are only those within the cell. By the forces that set off that motion, the phonons' mean energy is 65 meV, and so the Huang–Rhys factor is 13. That makes the band 0.55 eV wide at half its height in the cold, and 0.60 eV at 300 K. The two states' parabolas cross 0.60 eV up, which is the classical barrier to capture without light. Any error in HSE06's gap passes into these energies. Stiff modes rule the phonons' mean energy, so the Huang–Rhys factor is a lower bound. The hole is taken from its band's edge, though by this method it first traps itself in this crystal, by 0.50 eV, which would lower the zero-phonon line by as much. In our tests in GaN, this method's emission peaks were 0.15 to 0.9 eV too low.", "The size correction reaches 2.1 eV, so the energy at a charge of +3 is less sure. No charge more positive than +3 was calculated, though it may reach one, so a level may be missing, and the formation energy too high. Only the nearest neighbours are listed, so longer bonds may be left out. In such a compound of V, HSE06's gap may be too wide as well as too narrow, and the levels' depths err with it. The edges' error also passes into the formation energies of charged states, and of those with a shallow or localised carrier.", "The remaining notes are on the crystal's structure and ground state.", "Only estimates put some other structures of this formula higher, so one may still be lower. They rest partly on stored DFT results in our DFT code's r²SCAN and our DFT code's r²SCAN+rVV10, shifted by a fit to the scale of our DFT code's r²SCAN, and partly on a structure that a learned potential relaxed, and DFT didn't."]}, "run_times": {"this_property": ["Our DFT code, r²SCAN single point (9 atoms, 100 k-points): 4 s on 4 vCPUs (AMD EPYC 9R45).", "Our DFT code, HSE06 single point with band energies (9 atoms, 50 k-points, bands at 4 k-points): 35 s on 16 vCPUs (AMD EPYC).", "Our DFT code, r²SCAN single point with band energies (9 atoms, 162 k-points, bands at 4 k-points): 9 s on 4 vCPUs (AMD EPYC).", "Our DFT code, r²SCAN DFPT Γ-point phonons, permittivity and Born charges with their ground state (9 atoms, 100 k-points, 100-point k-mesh for the density and further k-points of its own for the field's response): 62 s on 4 vCPUs (Intel Xeon Platinum 8488C).", "pydefect, finite-size charge corrections, 19 runs: 2 to 3 s each on 4 vCPUs (AMD EPYC), summing to 45 s.", "Its runs, timed or not, include those on the perfect crystal, and any on an element, but not those behind its hull of competing phases."]}}